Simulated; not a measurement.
{"formula": "Sc4PtZn3", "space_group": "Pmmm", "property": "electric field gradients and quadrupole couplings", "method": {"name": "r²SCAN", "program": "dft", "known_error": "These runs use's own PAW data, which differ from the ground state's."}, "notes": ["The gradients are for atoms at rest. Vzz is the tensor's principal value of largest size. A coupling is the size of eQVzz/h, for the isotope's tabulated quadrupole moment Q (Stone, IAEA, INDC(NDS)-0833, 2021). A site's number counts its element's sites in the structure's order.", "Spin–orbit coupling is left out, which can move the gradients at and beside Pt. In our tests it moved some heavy elements' by next to nothing, and Bi's in Bi₂Se₃ by over half.", "We haven't compared a gradient at Pt with measurement, so the known error doesn't cover it."], "caution": "Some of these results are doubtful; see the notes after them.", "structure": {"cell": {"a": 3.339, "b": 4.669, "c": 9.336}, "sites": [["Sc", "1a", 0, 0, 0], ["Sc", "1c", 0, 0, 0.5], ["Sc", "2r", 0, 0.5, 0.2429], ["Pt", "1f", 0.5, 0.5, 0], ["Zn", "1h", 0.5, 0.5, 0.5], ["Zn", "2s", 0.5, 0, 0.2544]], "relaxed_in": "r²SCAN", "starting_structure": "a calculated one from the Alexandria database"}, "values": {"sites": {"Sc1": {"Vzz_1e21_V_per_m2": 2.3, "asymmetry": 0.74, "isotope": "45Sc", "quadrupole_coupling_size_MHz": 12.2, "highest_NQR_line_MHz": 2.47}, "Sc2": {"Vzz_1e21_V_per_m2": 0.17, "asymmetry": 0.67, "isotope": "45Sc", "quadrupole_coupling_size_MHz": 0.907, "highest_NQR_line_MHz": 0.185}, "Sc3": {"Vzz_1e21_V_per_m2": -1.07, "asymmetry": 0.85, "isotope": "45Sc", "quadrupole_coupling_size_MHz": 5.67, "highest_NQR_line_MHz": 1.12}, "Pt": {"Vzz_1e21_V_per_m2": 11.5, "asymmetry": 0.28, "Vzz_axis": "along a"}, "Zn1": {"Vzz_1e21_V_per_m2": -0.63, "asymmetry": 0.91, "isotope": "67Zn", "quadrupole_coupling_size_MHz": 1.87, "highest_NQR_line_MHz": 0.502}, "Zn2": {"Vzz_1e21_V_per_m2": -1.38, "asymmetry": 0.33, "isotope": "67Zn", "quadrupole_coupling_size_MHz": 4.06, "highest_NQR_line_MHz": 1.19}}}, "ground_state": {"method": "r²SCAN", "program": "dft", "energy_above_hull_meV_per_atom": 3, "magnetic_order": "none"}, "notes_on_the_results": {"notes": ["By Löwdin's projections in the DFT code, Pt's d orbitals hold 9.02 electrons, and dxy + dx²−y² − (dxz + dyz)/2 − dz² is −0.02, with z along the axis of Vzz. These counts move charge from anions to cations, so they compare only between sites with like neighbours, and to about 0.03 electron. A positive imbalance makes Vzz more positive, but uneven p orbitals, which aren't counted, often outweigh it.", "The gradient at Pt is what is left of large parts that cancel.", "At Sc1, Sc2, Sc3, Zn1 and Zn2, a coarser mesh of k-points may change the gradient by up to a quarter, or by 0.04 × 10²¹ V/m² where it is small.", "Where the asymmetry is near 1, Vzz's sign and axis say little."]}, "run_times": {"this_property": ["r²SCAN single point with electric field gradients (8 atoms, 2,744 k-points): 2.0 min on 4 vCPUs (Intel Xeon).", "r²SCAN single point with electric field gradients on a coarser k-mesh as a check (8 atoms, 1,260 k-points): 60 s on 4 vCPUs (Intel Xeon).", "r²SCAN single point (8 atoms, 616 k-points): 31 s on 4 vCPUs (AMD EPYC).", "Together these used 14 vCPU-minutes."]}}